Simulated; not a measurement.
{"formula": "LaAu2Ge2", "space_group": "I4/mmm", "property": "sound speeds, the Debye temperature, and rough estimates of the thermal conductivity", "method": {"name": "Christoffel's equation for sound, starting from the crystal as relaxed in r²SCAN", "program": "VASP 6.6.1", "run_in": "r²SCAN", "by_quantity": ["Debye temperature, longitudinal speed of sound, transverse speed of sound: r²SCAN, from the elastic constants"], "in_general": "The elastic constants, from strained cells in the ground state's own method, give the speeds and the Debye temperature. Cahill's model gives the conductivity of a glass, and Slack's formula a rough one for the crystal, with no scattering calculated and the anharmonicity guessed from Poisson's ratio. In our test on 51 measured crystals, with r²SCAN's elastic constants, Slack's was typically off by a factor of 2.6, either way. The ground state's own program gives the stresses. Our own scripts fit the elastic constants to them, and apply the published formulas."}, "caution": "Some of these results are doubtful; see the notes after them.", "values": {"longitudinal_sound_speed_of_a_polycrystal_in_km/s": 3.71, "shear_sound_speed_of_a_polycrystal_in_km/s": 1.84, "Debye_mean_of_the_sound_speeds_in_km/s": 2.05, "highest_sound_speed_in_any_direction_in_km/s": 3.91, "lowest_sound_speed_in_any_direction_in_km/s": 1.46, "acoustic_impedance_of_a_polycrystal_in_MRayl": 39.9, "Debye_temperature_from_the_elastic_constants_in_K": 222, "least_lattice_thermal_conductivity_at_300_K_by_Cahill's_model_in_W/(m_K)": 0.52, "lattice_thermal_conductivity_at_300_K_by_Slack's_formula_in_W/(m_K)": null}, "structure": {"cell": {"a": 4.476, "c": 10.47}, "sites": [["La", "2a", 0, 0, 0], ["Au", "4d", 0, 0.5, 0.25], ["Ge", "4e", 0, 0, 0.3819]], "relaxed_in": "r²SCAN", "starting_structure": "a calculated one from the Alexandria database"}, "notes_on_the_results": {"notes": ["Sound, from the elastic constants by VASP's r²SCAN: in a polycrystal 3.71 km/s lengthwise and 1.84 in shear, from a bulk modulus of 99.7 GPa, a shear modulus of 36.4 GPa and a density of 10.74 g/cm³. Its acoustic impedance is 39.9 MRayl.", "The three waves' speeds in km/s are 3.79, 2.04 and 1.46 along a; 3.76, 2.04 and 2.04 along c. Over all directions they range from 1.46 to 3.91.", "Debye temperature: 222 K, from a mean speed of 2.05 km/s, which is over the single crystal's directions and weights the slowest waves most.", "Cahill's model gives 0.52 W/(m K) at 300 K for the conductivity that its lattice would have as a glass, which is roughly the least that it could have.", "In r²SCAN it is a metal, whose electrons carry and scatter heat, so Slack's estimate is left out.", "A strain moves atoms by up to 0.08 Å, so a constant may depend on the strain's size."]}, "run_times": {"this_calculation": ["The learned potential PET-OMat, finite-difference Hessian to precondition DFT's relaxation, 5 runs (5 atoms): 11 to 17 s each on 4 vCPUs, summing to 68 s.", "VASP, r²SCAN relaxation in a fixed cell for the elastic constants, 4 runs (5 atoms, 15×15×15 k-mesh): from 14 min (3 steps) to 3.5 h (12 steps) on 32 vCPUs, summing to 5.4 h.", "VASP, r²SCAN relaxation in a fixed cell for the elastic constants (5 atoms, 15×15×15 k-mesh, 2 steps): 14 min on 16 vCPUs (AMD EPYC).", "VASP, r²SCAN single point for the elastic constants (5 atoms, 15×15×15 k-mesh): 5.9 min on 16 vCPUs (AMD EPYC).", "Together these used 177 vCPU-hours."]}}